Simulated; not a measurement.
{"formula": "C6H4F2O", "space_group": "P2_12_12_1", "property": "band gap under pressure", "method": {"name": "r²SCAN+rVV10, from cells of slightly less and more volume with the shape and atoms relaxed, at 0 K", "program": "dft", "known_error": "In our tests of r²SCAN on nine mostly stiff crystals without moments, the gap's dE/d ln V was on average 1.0 eV from the measured one and its dE/dP 7 meV per GPa, though a soft crystal's error per GPa can be many times that."}, "notes": ["The remaining notes are on the crystal's structure and ground state.", "In a crystal of molecules, the gap in r²SCAN+rVV10 was typically 35 to 45% narrower than by G₀W₀ in our tests."], "caution": "Some of these results are doubtful; see the notes after them.", "values": {"gap_slope_with_pressure_meV_per_GPa": null, "gap_slope_with_log_volume_eV": null, "least_direct_gap_slope_with_log_volume_eV": null, "hydrostatic_bulk_modulus_GPa": null}, "structure": {"cell": {"a": 4.851, "b": 5.544, "c": 18.692}, "sites": [["C", "4a", 0.0962, 0.1443, 0.0698], ["C", "4a", 0.1046, 0.3311, 0.1188], ["C", "4a", 0.076, 0.8541, 0.3244], ["C", "4a", 0.1047, 0.4673, 0.4205], ["C", "4a", 0.2085, 0.5208, 0.8641], ["C", "4a", 0.2282, 0.3264, 0.8181], ["H", "4a", 0.0402, 0.766, 0.0045], ["H", "4a", 0.0676, 1.0043, 0.2875], ["H", "4a", 0.0545, 0.6589, 0.8561], ["H", "4a", 0.2407, 0.1383, 0.0257], ["O", "4a", 0.1279, 0.2775, 0.4663], ["F", "4a", 0.0474, 0.3126, 0.7638], ["F", "4a", 0.1991, 0.4991, 0.6104]], "relaxed_in": "r²SCAN+rVV10", "starting_structure": "a measured one from the Crystallography Open Database"}, "ground_state": {"method": "r²SCAN+rVV10", "program": "dft", "energy_above_hull_meV_per_atom": 293, "band_gap_eV": 4.51, "magnetic_order": "none"}, "notes_on_the_results": {"notes": ["Under pressure the cell's shape doesn't follow smoothly, so the numbers that follow may be far off, and don't count as results. With 2% less and more volume (steps of 0.02 in ln V), and the shape and atoms relaxed, the pressure changes by +0.32 and −0.26 GPa, which is a bulk modulus of 14.3 GPa. Each 1% of volume changes a by −0.26%, b by 0.33% and c by 0.93%. The r²SCAN+rVV10 gap changes by +1 meV when squeezed and by +5 meV when stretched, so dE/d ln V is 0.10 eV and dE/dP is −7.0 meV per GPa. The least direct gap changes by +13 meV when squeezed and by −17 meV when stretched, so its dE/d ln V is −0.74 eV and its dE/dP is 51.7 meV per GPa.", "Its elastic constants didn't settle whether the structure is mechanically stable, and these results are for it with its symmetry kept.", "The remaining notes are on the crystal's structure and ground state.", "Its volume ends 9% smaller and its cell's c ends 7% shorter than in the measured structure from which it began. The calculation leaves out thermal and zero-point expansion."]}, "run_times": {"this_property": ["r²SCAN+rVV10 relaxation in a fixed cell, 8 runs (52 atoms, 100 k-points): from 36 s (1 step) to 2.8 min (8 steps) on 16 vCPUs (Intel Xeon), summing to 12 min.", "r²SCAN+rVV10 single point with band energies, 3 runs (52 atoms, bands at 39 k-points): from 29 s to 33 s (both of those: 18 k-points) on 16 vCPUs (Intel Xeon), summing to 91 s.", "Together these used 3.6 vCPU-hours."]}}